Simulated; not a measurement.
{"material": "amorphous Si₀.₉B₀.₁O₀.₇₈N₀.₇₈ on 4H-SiC", "family": "amorphous insulators on GaN and silicon carbide", "design": {"channel": "4H-SiC", "host": "Si", "guest": "B", "share": 0.1, "nitrogen": 0.5}, "what": "one periodic stack of amorphous Si₀.₉B₀.₁O₀.₇₈N₀.₇₈ and 4H-SiC(0001), with two interfaces", "formula": "B5C120H24N43O43Si164", "method": "Quenched from the melt with the learned potential PET-MAD, and partly relaxed in r²SCAN with the channel's inner planes held. The barriers use this stack's line-up, HSE06 edges for the channel, and dielectric-dependent PBE0 edges for the vibrating glass. The channel is two mirrored halves, whose backs are capped with hydrogen and face each other across a gap.", "check_against_measurements": {"summary": "Barriers for holes were compared with 18 photoemission values from three groups, mostly of simple oxides on GaN. A change of insulator within one group's values was 0.63 eV off, against 1.03 eV for predicting no change, but among the metal oxides alone it was hardly better than predicting no change. Barriers for electrons failed the same check (1.6 eV off, no better than no change), and oxynitrides, the interface's own dipole and the other properties are unchecked.", "properties": {"barrier for holes": {"bar": "missed, with an error in a change of 0.63 eV, where 0.5 was allowed and predicting no change gives 1.03", "least_change_taken_as_resolved": "0.65 eV"}}, "failed": {"barrier for electrons": "an error in a change of 1.63 eV, against a bar of 0.50 and 1.60 for predicting no change"}}, "known_limit": "Against 12 measured cases on GaN and SiC, ten of this method's conduction edges were within about 0.8 eV, as often high as low. MgO's was about 3 eV too low, and that of an oxide of Al and Ti 1.5 eV too high. So a change in the barrier for electrons between insulators was no better than predicting none.", "caveats": ["By our own rule, a cell is partly crystallised if its cations' strongest Bragg peak is over half a perfect crystal's. Glassy ones have 0.15 to 0.4 of it, and some lie between.", "The hybrid's gaps of these glasses can miss those of real films by about 2 eV either way. Silica's is 9.9 eV against a measured 8.9 (Afanas'ev and Stesmans, 2000), and MgO's barriers on GaN are 2.3 eV for holes and 0.1 for electrons, against a measured 1.2 and 2.8 (Supardan and colleagues, 2019)."], "against_photoemission": "This very pair wasn't compared. In the check's SiO₂ on 4H-SiC, the insulator's conduction edge over the channel's valence edge is 0.13 eV above one group's measured value, and the barrier for holes is 0.88 eV above one group's measured value. Nitrogen moves the valence edge, and this design may miss by another amount.", "quench_ps": 13.8, "partly_crystallised": false, "strongest_bragg_peak_of_the_cations": 0.213, "barriers_ev": {"electrons": 2.347, "holes": 0.51}, "r2scan_gap_at_one_k_point_ev": 1.117, "largest_force_left_ev_angstrom": 0.082, "structure_from_learned_potential": {"lattice_angstrom": [[9.228, 5.328, 0.0], [-9.228, 5.328, 0.0], [0.0, 0.0, 46.485]], "sites_fractional": [["Si", 0.9985, 0.5114, 0.59], ["Si", 0.1757, 0.8385, 0.5906], ["Si", 0.0025, 0.011, 0.5888], ["Si", 0.1643, 0.3367, 0.5886], ["Si", 0.3321, 0.667, 0.589], ["Si", 0.3382, 0.1743, 0.5893], ["Si", 0.5007, 0.5029, 0.592], ["Si", 0.675, 0.8413, 0.5908], ["Si", 0.5061, 0.0073, 0.5878], ["Si", 0.6652, 0.3378, 0.5886], ["Si", 0.8337, 0.6787, 0.591], ["Si", 0.8359, 0.1758, 0.5868], ["C", 0.1673, 0.6713, 0.5759], ["C", 0.3365, 0.0059, 0.5763], ["C", 0.1703, 0.1726, 0.576], ["C", 0.3354, 0.5019, 0.5768], ["C", 0.5018, 0.836, 0.5769], ["C", 0.5018, 0.3399, 0.576], ["C", 0.6653, 0.6688, 0.5768], ["C", 0.836, 0.0084, 0.5744], ["C", 0.6691, 0.1739, 0.5745], ["C", 0.8318, 0.5085, 0.5766], ["C", 0.0059, 0.8408, 0.5779], ["C", 0.0027, 0.3446, 0.5751], ["Si", 0.1662, 0.667, 0.5353], ["Si", 0.3333, 0.0007, 0.5354], ["Si", 0.1669, 0.1674, 0.5352], ["Si", 0.3341, 0.5001, 0.5356], ["Si", 0.5009, 0.8334, 0.5357], ["Si", 0.5006, 0.3353, 0.5353], ["Si", 0.6659, 0.6665, 0.536], ["Si", 0.8331, 0.0007, 0.5348], ["Si", 0.6671, 0.1679, 0.5345], ["Si", 0.8328, 0.5018, 0.5356], ["Si", 0.0011, 0.8343, 0.5361], ["Si", 0.0008, 0.3358, 0.5349], ["C", 0.1667, 0.5, 0.5219], ["C", 0.3333, 0.8333, 0.5219], ["C", 0.1667, 1.0, 0.5219], ["C", 0.3333, 0.3333, 0.5219], ["C", 0.5, 0.6667, 0.5219], ["C", 0.5, 0.1667, 0.5219], ["C", 0.6667, 0.5, 0.5219], ["C", 0.8333, 0.8333, 0.5219], ["C", 0.6667, 1.0, 0.5219], ["C", 0.8333, 0.3333, 0.5219], ["C", 0.0, 0.6667, 0.5219], ["C", 0.0, 0.1667, 0.5219], ["Si", 0.1667, 0.5, 0.4812], ["Si", 0.3333, 0.8333, 0.4812], ["Si", 0.1667, 1.0, 0.4812], ["Si", 0.3333, 0.3333, 0.4812], ["Si", 0.5, 0.6667, 0.4812], ["Si", 0.5, 0.1667, 0.4812], ["Si", 0.6667, 0.5, 0.4812], ["Si", 0.8333, 0.8333, 0.4812], ["Si", 0.6667, 1.0, 0.4812], ["Si", 0.8333, 0.3333, 0.4812], ["Si", 0.0, 0.6667, 0.4812], ["Si", 0.0, 0.1667, 0.4812], ["C", 0.1667, 0.6667, 0.4676], ["C", 0.3333, 0.0, 0.4676], ["C", 0.1667, 0.1667, 0.4676], ["C", 0.3333, 0.5, 0.4676], ["C", 0.5, 0.8333, 0.4676], ["C", 0.5, 0.3333, 0.4676], ["C", 0.6667, 0.6667, 0.4676], ["C", 0.8333, 0.0, 0.4676], ["C", 0.6667, 0.1667, 0.4676], ["C", 0.8333, 0.5, 0.4676], ["C", 0.0, 0.8333, 0.4676], ["C", 0.0, 0.3333, 0.4676], ["Si", 0.1667, 0.6667, 0.427], ["Si", 0.3333, 0.0, 0.427], ["Si", 0.1667, 0.1667, 0.427], ["Si", 0.3333, 0.5, 0.427], ["Si", 0.5, 0.8333, 0.427], ["Si", 0.5, 0.3333, 0.427], ["Si", 0.6667, 0.6667, 0.427], ["Si", 0.8333, 0.0, 0.427], ["Si", 0.6667, 0.1667, 0.427], ["Si", 0.8333, 0.5, 0.427], ["Si", 0.0, 0.8333, 0.427], ["Si", 0.0, 0.3333, 0.427], ["C", 1.0, 0.5, 0.4136], ["C", 0.1667, 0.8333, 0.4136], ["C", 0.0, 0.0, 0.4136], ["C", 0.1667, 0.3333, 0.4136], ["C", 0.3333, 0.6667, 0.4136], ["C", 0.3333, 0.1667, 0.4136], ["C", 0.5, 0.5, 0.4136], ["C", 0.6667, 0.8333, 0.4136], ["C", 0.5, 1.0, 0.4136], ["C", 0.6667, 0.3333, 0.4136], ["C", 0.8333, 0.6667, 0.4136], ["C", 0.8333, 0.1667, 0.4136], ["Si", 1.0, 0.5, 0.3729], ["Si", 0.1667, 0.8333, 0.3729], ["Si", 0.0, 0.0, 0.3729], ["Si", 0.1667, 0.3333, 0.3729], ["Si", 0.3333, 0.6667, 0.3729], ["Si", 0.3333, 0.1667, 0.3729], ["Si", 0.5, 0.5, 0.3729], ["Si", 0.6667, 0.8333, 0.3729], ["Si", 0.5, 1.0, 0.3729], ["Si", 0.6667, 0.3333, 0.3729], ["Si", 0.8333, 0.6667, 0.3729], ["Si", 0.8333, 0.1667, 0.3729], ["C", 0.1667, 0.6667, 0.3593], ["C", 0.3333, 0.0, 0.3593], ["C", 0.1667, 0.1667, 0.3593], ["C", 0.3333, 0.5, 0.3593], ["C", 0.5, 0.8333, 0.3593], ["C", 0.5, 0.3333, 0.3593], ["C", 0.6667, 0.6667, 0.3593], ["C", 0.8333, 0.0, 0.3593], ["C", 0.6667, 0.1667, 0.3593], ["C", 0.8333, 0.5, 0.3593], ["C", 0.0, 0.8333, 0.3593], ["C", 0.0, 0.3333, 0.3593], ["H", 0.1667, 0.6667, 0.3363], ["H", 0.3333, 0.0, 0.3363], ["H", 0.1667, 0.1667, 0.3363], ["H", 0.3333, 0.5, 0.3363], ["H", 0.5, 0.8333, 0.3363], ["H", 0.5, 0.3333, 0.3363], ["H", 0.6667, 0.6667, 0.3363], ["H", 0.8333, 0.0, 0.3363], ["H", 0.6667, 0.1667, 0.3363], ["H", 0.8333, 0.5, 0.3363], ["H", 0.0, 0.8333, 0.3363], ["H", 0.0, 0.3333, 0.3363], ["Si", 0.9957, 0.4911, 0.9977], ["Si", 0.1567, 0.8264, 0.998], ["Si", 0.0018, 0.0018, 0.0004], ["Si", 0.1628, 0.3336, 0.9991], ["Si", 0.3295, 0.674, 0.9993], ["Si", 0.3296, 0.1681, 0.0006], ["Si", 0.5009, 0.5059, 0.9986], ["Si", 0.6767, 0.8366, 0.0031], ["Si", 0.4987, 0.0034, 0.0008], ["Si", 0.6627, 0.3331, 0.0011], ["Si", 0.831, 0.6593, 0.9997], ["Si", 0.834, 0.1645, 0.0003], ["C", 0.1616, 0.6652, 0.0128], ["C", 0.3284, 0.9971, 0.0124], ["C", 0.1666, 0.1685, 0.0139], ["C", 0.3326, 0.5049, 0.011], ["C", 0.5038, 0.8368, 0.0123], ["C", 0.4964, 0.3363, 0.0137], ["C", 0.6671, 0.6656, 0.014], ["C", 0.8364, 0.0017, 0.0151], ["C", 0.6654, 0.1665, 0.013], ["C", 0.8318, 0.4966, 0.0136], ["C", 0.9956, 0.8306, 0.0125], ["C", 0.9984, 0.33, 0.0144], ["Si", 0.1651, 0.6659, 0.0536], ["Si", 0.332, 0.9991, 0.0539], ["Si", 0.1666, 0.1673, 0.0543], ["Si", 0.3329, 0.5007, 0.0533], ["Si", 0.5005, 0.8342, 0.0542], ["Si", 0.4991, 0.3345, 0.0542], ["Si", 0.6669, 0.6659, 0.0546], ["Si", 0.8346, 0.0008, 0.0551], ["Si", 0.6668, 0.167, 0.0543], ["Si", 0.8335, 0.4994, 0.054], ["Si", 0.9992, 0.8324, 0.0538], ["Si", 0.9999, 0.3329, 0.0542], ["C", 0.1667, 0.5, 0.0676], ["C", 0.3333, 0.8333, 0.0676], ["C", 0.1667, 1.0, 0.0676], ["C", 0.3333, 0.3333, 0.0676], ["C", 0.5, 0.6667, 0.0676], ["C", 0.5, 0.1667, 0.0676], ["C", 0.6667, 0.5, 0.0676], ["C", 0.8333, 0.8333, 0.0676], ["C", 0.6667, 1.0, 0.0676], ["C", 0.8333, 0.3333, 0.0676], ["C", 0.0, 0.6667, 0.0676], ["C", 0.0, 0.1667, 0.0676], ["Si", 0.1667, 0.5, 0.1083], ["Si", 0.3333, 0.8333, 0.1083], ["Si", 0.1667, 1.0, 0.1083], ["Si", 0.3333, 0.3333, 0.1083], ["Si", 0.5, 0.6667, 0.1083], ["Si", 0.5, 0.1667, 0.1083], ["Si", 0.6667, 0.5, 0.1083], ["Si", 0.8333, 0.8333, 0.1083], ["Si", 0.6667, 1.0, 0.1083], ["Si", 0.8333, 0.3333, 0.1083], ["Si", 0.0, 0.6667, 0.1083], ["Si", 0.0, 0.1667, 0.1083], ["C", 0.1667, 0.6667, 0.1219], ["C", 0.3333, 0.0, 0.1219], ["C", 0.1667, 0.1667, 0.1219], ["C", 0.3333, 0.5, 0.1219], ["C", 0.5, 0.8333, 0.1219], ["C", 0.5, 0.3333, 0.1219], ["C", 0.6667, 0.6667, 0.1219], ["C", 0.8333, 0.0, 0.1219], ["C", 0.6667, 0.1667, 0.1219], ["C", 0.8333, 0.5, 0.1219], ["C", 0.0, 0.8333, 0.1219], ["C", 0.0, 0.3333, 0.1219], ["Si", 0.1667, 0.6667, 0.1625], ["Si", 0.3333, 0.0, 0.1625], ["Si", 0.1667, 0.1667, 0.1625], ["Si", 0.3333, 0.5, 0.1625], ["Si", 0.5, 0.8333, 0.1625], ["Si", 0.5, 0.3333, 0.1625], ["Si", 0.6667, 0.6667, 0.1625], ["Si", 0.8333, 0.0, 0.1625], ["Si", 0.6667, 0.1667, 0.1625], ["Si", 0.8333, 0.5, 0.1625], ["Si", 0.0, 0.8333, 0.1625], ["Si", 0.0, 0.3333, 0.1625], ["C", 1.0, 0.5, 0.1759], ["C", 0.1667, 0.8333, 0.1759], ["C", 0.0, 0.0, 0.1759], ["C", 0.1667, 0.3333, 0.1759], ["C", 0.3333, 0.6667, 0.1759], ["C", 0.3333, 0.1667, 0.1759], ["C", 0.5, 0.5, 0.1759], ["C", 0.6667, 0.8333, 0.1759], ["C", 0.5, 1.0, 0.1759], ["C", 0.6667, 0.3333, 0.1759], ["C", 0.8333, 0.6667, 0.1759], ["C", 0.8333, 0.1667, 0.1759], ["Si", 1.0, 0.5, 0.2167], ["Si", 0.1667, 0.8333, 0.2167], ["Si", 0.0, 0.0, 0.2167], ["Si", 0.1667, 0.3333, 0.2167], ["Si", 0.3333, 0.6667, 0.2167], ["Si", 0.3333, 0.1667, 0.2167], ["Si", 0.5, 0.5, 0.2167], ["Si", 0.6667, 0.8333, 0.2167], ["Si", 0.5, 1.0, 0.2167], ["Si", 0.6667, 0.3333, 0.2167], ["Si", 0.8333, 0.6667, 0.2167], ["Si", 0.8333, 0.1667, 0.2167], ["C", 0.1667, 0.6667, 0.2302], ["C", 0.3333, 0.0, 0.2302], ["C", 0.1667, 0.1667, 0.2302], ["C", 0.3333, 0.5, 0.2302], ["C", 0.5, 0.8333, 0.2302], ["C", 0.5, 0.3333, 0.2302], ["C", 0.6667, 0.6667, 0.2302], ["C", 0.8333, 0.0, 0.2302], ["C", 0.6667, 0.1667, 0.2302], ["C", 0.8333, 0.5, 0.2302], ["C", 0.0, 0.8333, 0.2302], ["C", 0.0, 0.3333, 0.2302], ["H", 0.1667, 0.6667, 0.2532], ["H", 0.3333, 0.0, 0.2532], ["H", 0.1667, 0.1667, 0.2532], ["H", 0.3333, 0.5, 0.2532], ["H", 0.5, 0.8333, 0.2532], ["H", 0.5, 0.3333, 0.2532], ["H", 0.6667, 0.6667, 0.2532], ["H", 0.8333, 0.0, 0.2532], ["H", 0.6667, 0.1667, 0.2532], ["H", 0.8333, 0.5, 0.2532], ["H", 0.0, 0.8333, 0.2532], ["H", 0.0, 0.3333, 0.2532], ["N", 0.3046, 0.8701, 0.9187], ["O", 0.5556, 0.6842, 0.6924], ["O", 0.9887, 0.5862, 0.8454], ["N", 0.692, 0.3827, 0.7802], ["Si", 0.4842, 0.2829, 0.8342], ["N", 0.2508, 0.6957, 0.7985], ["Si", 0.8203, 0.3351, 0.6363], ["N", 0.9891, 0.4648, 0.9626], ["N", 0.7536, 0.2922, 0.8803], ["O", 0.8313, 0.7194, 0.6259], ["Si", 0.6397, 0.1522, 0.8566], ["O", 0.2886, 0.9961, 0.7655], ["N", 0.5991, 0.7941, 0.8694], ["N", 0.66, 0.3236, 0.6265], ["Si", 0.2027, 0.602, 0.7677], ["Si", 0.9195, 0.3078, 0.769], ["Si", 0.4184, 0.4786, 0.7601], ["O", 0.5368, 0.4362, 0.8193], ["Si", 0.5929, 0.7012, 0.9443], ["N", 0.3099, 0.6399, 0.6257], ["O", 0.8118, 0.513, 0.7295], ["N", 0.6299, 0.325, 0.9643], ["B", 0.714, 0.2973, 0.8033], ["O", 0.9591, 0.2479, 0.8571], ["N", 0.5835, 0.5983, 0.7752], ["Si", 0.7007, 0.3528, 0.7438], ["O", 0.5001, 0.8001, 0.7746], ["Si", 0.3506, 0.9167, 0.8827], ["O", 0.1486, 0.1632, 0.9153], ["O", 0.4088, 0.8576, 0.6655], ["O", 0.8144, 0.6279, 0.9644], ["N", 0.5361, 0.5366, 0.9607], ["Si", 0.9318, 0.3249, 0.8851], ["O", 0.719, 0.0682, 0.8401], ["O", 0.1532, 0.6498, 0.6705], ["O", 0.897, 0.7459, 0.8669], ["N", 0.4334, 0.4501, 0.7228], ["Si", 0.9442, 0.7086, 0.8348], ["O", 0.2929, 0.518, 0.7638], ["N", 0.1249, 0.8574, 0.828], ["N", 0.9771, 0.0221, 0.6256], ["Si", 0.4201, 0.117, 0.7034], ["Si", 0.9433, 0.0348, 0.7806], ["N", 0.6132, 0.2345, 0.8265], ["N", 0.4824, 0.1447, 0.6694], ["Si", 0.1667, 0.1697, 0.95], ["N", 0.153, 0.3296, 0.6266], ["N", 0.148, 0.3141, 0.9618], ["N", 0.0086, 0.0172, 0.9633], ["O", 0.4841, 0.0158, 0.9626], ["B", 0.408, 0.7974, 0.7962], ["O", 0.085, 0.474, 0.8821], ["Si", 0.6354, 0.7752, 0.7853], ["O", 0.345, 0.9513, 0.7138], ["N", 0.8461, 0.9861, 0.9112], ["O", 0.7918, 0.8942, 0.77], ["N", 0.0173, 0.6613, 0.9035], ["Si", 0.3938, 0.2814, 0.7316], ["Si", 0.62, 0.3205, 0.8954], ["N", 0.9613, 0.508, 0.6271], ["O", 0.5211, 0.0161, 0.6223], ["N", 0.7835, 0.896, 0.6675], ["N", 0.444, 0.8864, 0.8212], ["Si", 0.453, 0.5112, 0.6885], ["Si", 0.3014, 0.4846, 0.6394], ["Si", 0.4152, 0.8476, 0.9413], ["Si", 0.6725, 0.4914, 0.9492], ["B", 0.7837, 0.0279, 0.6796], ["N", 0.8403, 0.1487, 0.9633], ["N", 0.9504, 0.1676, 0.7582], ["B", 0.9636, 0.7543, 0.8926], ["O", 0.9451, 0.0901, 0.8129], ["N", 0.3492, 0.2868, 0.7664], ["N", 0.8822, 0.382, 0.6733], ["O", 0.3012, 0.4866, 0.6743], ["N", 0.3219, 0.1654, 0.9624], ["Si", 0.2646, 0.1192, 0.7845], ["O", 0.339, 0.7176, 0.965], ["O", 0.2913, 0.1595, 0.708], ["N", 0.8277, 0.6611, 0.8086], ["O", 0.9549, 0.2791, 0.9164], ["N", 0.8427, 0.276, 0.8022], ["Si", 0.2278, 0.8698, 0.7398], ["Si", 0.8796, 0.1793, 0.8274], ["Si", 0.7183, 0.8103, 0.6992], ["N", 0.5046, 0.4355, 0.6579], ["O", 0.5106, 0.3084, 0.8693], ["O", 0.2829, 0.0198, 0.8737], ["Si", 0.254, 0.7954, 0.8284], ["O", 0.6834, 0.0697, 0.6695], ["Si", 0.0893, 0.6207, 0.8746], ["N", 0.5219, 0.0031, 0.8727], ["O", 0.8007, 0.746, 0.7171], ["N", 0.7861, 0.2497, 0.7414], ["O", 0.9187, 0.6482, 0.6811], ["Si", 0.527, 0.0203, 0.6567], ["N", 0.5423, 0.8156, 0.928], ["O", 0.0365, 0.4733, 0.7635], ["O", 0.6523, 0.826, 0.8177], ["O", 0.0902, 0.0323, 0.7788], ["O", 0.717, 0.8447, 0.9667], ["O", 0.3609, 0.1907, 0.6242], ["N", 0.9489, 0.1757, 0.6757], ["Si", 0.0209, 0.0221, 0.8983], ["Si", 0.9847, 0.5669, 0.6627], ["Si", 0.2716, 0.7483, 0.6465], ["N", 0.8509, 0.2004, 0.6238], ["Si", 0.1225, 0.8038, 0.9277], ["O", 0.5069, 0.1856, 0.9164], ["Si", 0.1865, 0.0188, 0.8466], ["O", 0.0636, 0.0452, 0.8636], ["N", 0.4639, 0.4919, 0.6302], ["O", 0.24, 0.7254, 0.7438], ["Si", 0.5782, 0.8836, 0.8432], ["Si", 0.8539, 0.0069, 0.9487], ["O", 0.6869, 0.7046, 0.917], ["N", 0.2551, 0.7544, 0.8642], ["Si", 0.5, 0.2776, 0.6459], ["O", 0.057, 0.797, 0.7296], ["B", 0.927, 0.2882, 0.6787], ["Si", 0.8071, 0.1054, 0.7359], ["Si", 0.9877, 0.3194, 0.9503], ["Si", 0.6737, 0.839, 0.9002], ["N", 0.5381, 0.2526, 0.7266], ["Si", 0.674, 0.5285, 0.7968], ["N", 0.3081, 0.1515, 0.8217], ["O", 0.1351, 0.8122, 0.9628], ["Si", 0.9028, 0.6748, 0.7157], ["N", 0.0294, 0.8784, 0.9113], ["N", 0.7476, 0.9772, 0.712], ["Si", 0.8103, 0.8621, 0.6335], ["O", 0.6813, 0.4644, 0.9151], ["Si", 0.4801, 0.1746, 0.9502], ["Si", 0.9946, 0.1818, 0.6385], ["O", 0.204, 0.8266, 0.6257]]}, "structure_after_r2scan": {"lattice_angstrom": [[9.228, 5.328, 0.0], [-9.228, 5.328, 0.0], [0.0, 0.0, 46.485]], "sites_fractional": [["Si", 0.9974, 0.5071, 0.5903], ["Si", 0.175, 0.8342, 0.5908], ["Si", 0.0022, 0.007, 0.5889], ["Si", 0.1633, 0.3329, 0.5889], ["Si", 0.3311, 0.663, 0.5892], ["Si", 0.3377, 0.1703, 0.5894], ["Si", 0.5001, 0.499, 0.5923], ["Si", 0.6735, 0.8371, 0.5905], ["Si", 0.5052, 0.0031, 0.588], ["Si", 0.6642, 0.3336, 0.5888], ["Si", 0.8331, 0.6743, 0.5907], ["Si", 0.8349, 0.1713, 0.587], ["C", 0.1666, 0.6675, 0.5759], ["C", 0.3359, 0.0022, 0.5764], ["C", 0.1701, 0.1693, 0.5762], ["C", 0.3346, 0.4985, 0.5768], ["C", 0.5006, 0.8324, 0.5769], ["C", 0.5011, 0.3366, 0.5761], ["C", 0.6646, 0.6652, 0.5765], ["C", 0.8355, 0.0044, 0.5743], ["C", 0.6681, 0.17, 0.5745], ["C", 0.831, 0.5047, 0.5766], ["C", 0.0058, 0.8373, 0.5778], ["C", 0.0018, 0.3406, 0.5752], ["Si", 0.166, 0.6664, 0.5354], ["Si", 0.3332, 0.0, 0.5355], ["Si", 0.167, 0.1668, 0.5354], ["Si", 0.334, 0.4996, 0.5357], ["Si", 0.5006, 0.8327, 0.5357], ["Si", 0.5007, 0.3348, 0.5354], ["Si", 0.6655, 0.6656, 0.5359], ["Si", 0.833, 0.0003, 0.5348], ["Si", 0.667, 0.1673, 0.5346], ["Si", 0.8325, 0.5011, 0.5357], ["Si", 0.0013, 0.8339, 0.5361], ["Si", 0.0007, 0.3354, 0.5351], ["C", 0.1667, 0.5, 0.5219], ["C", 0.3333, 0.8333, 0.5219], ["C", 0.1667, 1.0, 0.5219], ["C", 0.3333, 0.3333, 0.5219], ["C", 0.5, 0.6667, 0.5219], ["C", 0.5, 0.1667, 0.5219], ["C", 0.6667, 0.5, 0.5219], ["C", 0.8333, 0.8333, 0.5219], ["C", 0.6667, 1.0, 0.5219], ["C", 0.8333, 0.3333, 0.5219], ["C", 0.0, 0.6667, 0.5219], ["C", 0.0, 0.1667, 0.5219], ["Si", 0.1667, 0.5, 0.4812], ["Si", 0.3333, 0.8333, 0.4812], ["Si", 0.1667, 1.0, 0.4812], ["Si", 0.3333, 0.3333, 0.4812], ["Si", 0.5, 0.6667, 0.4812], ["Si", 0.5, 0.1667, 0.4812], ["Si", 0.6667, 0.5, 0.4812], ["Si", 0.8333, 0.8333, 0.4812], ["Si", 0.6667, 1.0, 0.4812], ["Si", 0.8333, 0.3333, 0.4812], ["Si", 0.0, 0.6667, 0.4812], ["Si", 0.0, 0.1667, 0.4812], ["C", 0.1667, 0.6667, 0.4676], ["C", 0.3333, 0.0, 0.4676], ["C", 0.1667, 0.1667, 0.4676], ["C", 0.3333, 0.5, 0.4676], ["C", 0.5, 0.8333, 0.4676], ["C", 0.5, 0.3333, 0.4676], ["C", 0.6667, 0.6667, 0.4676], ["C", 0.8333, 0.0, 0.4676], ["C", 0.6667, 0.1667, 0.4676], ["C", 0.8333, 0.5, 0.4676], ["C", 0.0, 0.8333, 0.4676], ["C", 0.0, 0.3333, 0.4676], ["Si", 0.1667, 0.6667, 0.427], ["Si", 0.3333, 0.0, 0.427], ["Si", 0.1667, 0.1667, 0.427], ["Si", 0.3333, 0.5, 0.427], ["Si", 0.5, 0.8333, 0.427], ["Si", 0.5, 0.3333, 0.427], ["Si", 0.6667, 0.6667, 0.427], ["Si", 0.8333, 0.0, 0.427], ["Si", 0.6667, 0.1667, 0.427], ["Si", 0.8333, 0.5, 0.427], ["Si", 0.0, 0.8333, 0.427], ["Si", 0.0, 0.3333, 0.427], ["C", 1.0, 0.5, 0.4136], ["C", 0.1667, 0.8333, 0.4136], ["C", 0.0, 0.0, 0.4136], ["C", 0.1667, 0.3333, 0.4136], ["C", 0.3333, 0.6667, 0.4136], ["C", 0.3333, 0.1667, 0.4136], ["C", 0.5, 0.5, 0.4136], ["C", 0.6667, 0.8333, 0.4136], ["C", 0.5, 1.0, 0.4136], ["C", 0.6667, 0.3333, 0.4136], ["C", 0.8333, 0.6667, 0.4136], ["C", 0.8333, 0.1667, 0.4136], ["Si", 1.0, 0.5, 0.3729], ["Si", 0.1667, 0.8333, 0.3729], ["Si", 0.0, 0.0, 0.3729], ["Si", 0.1667, 0.3333, 0.3729], ["Si", 0.3333, 0.6667, 0.3729], ["Si", 0.3333, 0.1667, 0.3729], ["Si", 0.5, 0.5, 0.3729], ["Si", 0.6667, 0.8333, 0.3729], ["Si", 0.5, 1.0, 0.3729], ["Si", 0.6667, 0.3333, 0.3729], ["Si", 0.8333, 0.6667, 0.3729], ["Si", 0.8333, 0.1667, 0.3729], ["C", 0.1667, 0.6667, 0.3593], ["C", 0.3333, 0.0, 0.3593], ["C", 0.1667, 0.1667, 0.3593], ["C", 0.3333, 0.5, 0.3593], ["C", 0.5, 0.8333, 0.3593], ["C", 0.5, 0.3333, 0.3593], ["C", 0.6667, 0.6667, 0.3593], ["C", 0.8333, 0.0, 0.3593], ["C", 0.6667, 0.1667, 0.3593], ["C", 0.8333, 0.5, 0.3593], ["C", 0.0, 0.8333, 0.3593], ["C", 0.0, 0.3333, 0.3593], ["H", 0.1667, 0.6667, 0.3363], ["H", 0.3333, 0.0, 0.3363], ["H", 0.1667, 0.1667, 0.3363], ["H", 0.3333, 0.5, 0.3363], ["H", 0.5, 0.8333, 0.3363], ["H", 0.5, 0.3333, 0.3363], ["H", 0.6667, 0.6667, 0.3363], ["H", 0.8333, 0.0, 0.3363], ["H", 0.6667, 0.1667, 0.3363], ["H", 0.8333, 0.5, 0.3363], ["H", 0.0, 0.8333, 0.3363], ["H", 0.0, 0.3333, 0.3363], ["Si", 0.9954, 0.4879, 0.9978], ["Si", 0.1562, 0.8231, 0.9982], ["Si", 0.0009, 0.9986, 0.0005], ["Si", 0.1625, 0.3306, 0.999], ["Si", 0.3289, 0.6707, 0.9996], ["Si", 0.329, 0.1652, 0.0008], ["Si", 0.5004, 0.5027, 0.9988], ["Si", 0.6756, 0.8339, 0.0032], ["Si", 0.4975, 1.0, 0.001], ["Si", 0.6622, 0.3305, 0.0011], ["Si", 0.8299, 0.6561, 0.9997], ["Si", 0.8329, 0.1611, 0.0003], ["C", 0.1612, 0.6626, 0.013], ["C", 0.3279, 0.9945, 0.0126], ["C", 0.166, 0.1658, 0.0141], ["C", 0.332, 0.5022, 0.0112], ["C", 0.5032, 0.8344, 0.0125], ["C", 0.4959, 0.3336, 0.0139], ["C", 0.6666, 0.6635, 0.0142], ["C", 0.8355, 0.9987, 0.0153], ["C", 0.6646, 0.1638, 0.0131], ["C", 0.8317, 0.4943, 0.0137], ["C", 0.9951, 0.8279, 0.0126], ["C", 0.998, 0.3273, 0.0145], ["Si", 0.1648, 0.6654, 0.0536], ["Si", 0.3317, 0.9985, 0.0538], ["Si", 0.1665, 0.1668, 0.0543], ["Si", 0.3327, 0.5001, 0.0533], ["Si", 0.5006, 0.8339, 0.0542], ["Si", 0.4989, 0.3341, 0.0542], ["Si", 0.6669, 0.6656, 0.0545], ["Si", 0.8345, 0.0004, 0.055], ["Si", 0.6668, 0.1666, 0.0542], ["Si", 0.8335, 0.499, 0.054], ["Si", 0.9989, 0.8318, 0.0537], ["Si", 0.9998, 0.3323, 0.0541], ["C", 0.1667, 0.5, 0.0676], ["C", 0.3333, 0.8333, 0.0676], ["C", 0.1667, 1.0, 0.0676], ["C", 0.3333, 0.3333, 0.0676], ["C", 0.5, 0.6667, 0.0676], ["C", 0.5, 0.1667, 0.0676], ["C", 0.6667, 0.5, 0.0676], ["C", 0.8333, 0.8333, 0.0676], ["C", 0.6667, 1.0, 0.0676], ["C", 0.8333, 0.3333, 0.0676], ["C", 0.0, 0.6667, 0.0676], ["C", 0.0, 0.1667, 0.0676], ["Si", 0.1667, 0.5, 0.1083], ["Si", 0.3333, 0.8333, 0.1083], ["Si", 0.1667, 1.0, 0.1083], ["Si", 0.3333, 0.3333, 0.1083], ["Si", 0.5, 0.6667, 0.1083], ["Si", 0.5, 0.1667, 0.1083], ["Si", 0.6667, 0.5, 0.1083], ["Si", 0.8333, 0.8333, 0.1083], ["Si", 0.6667, 1.0, 0.1083], ["Si", 0.8333, 0.3333, 0.1083], ["Si", 0.0, 0.6667, 0.1083], ["Si", 0.0, 0.1667, 0.1083], ["C", 0.1667, 0.6667, 0.1219], ["C", 0.3333, 0.0, 0.1219], ["C", 0.1667, 0.1667, 0.1219], ["C", 0.3333, 0.5, 0.1219], ["C", 0.5, 0.8333, 0.1219], ["C", 0.5, 0.3333, 0.1219], ["C", 0.6667, 0.6667, 0.1219], ["C", 0.8333, 0.0, 0.1219], ["C", 0.6667, 0.1667, 0.1219], ["C", 0.8333, 0.5, 0.1219], ["C", 0.0, 0.8333, 0.1219], ["C", 0.0, 0.3333, 0.1219], ["Si", 0.1667, 0.6667, 0.1625], ["Si", 0.3333, 0.0, 0.1625], ["Si", 0.1667, 0.1667, 0.1625], ["Si", 0.3333, 0.5, 0.1625], ["Si", 0.5, 0.8333, 0.1625], ["Si", 0.5, 0.3333, 0.1625], ["Si", 0.6667, 0.6667, 0.1625], ["Si", 0.8333, 0.0, 0.1625], ["Si", 0.6667, 0.1667, 0.1625], ["Si", 0.8333, 0.5, 0.1625], ["Si", 0.0, 0.8333, 0.1625], ["Si", 0.0, 0.3333, 0.1625], ["C", 1.0, 0.5, 0.1759], ["C", 0.1667, 0.8333, 0.1759], ["C", 0.0, 0.0, 0.1759], ["C", 0.1667, 0.3333, 0.1759], ["C", 0.3333, 0.6667, 0.1759], ["C", 0.3333, 0.1667, 0.1759], ["C", 0.5, 0.5, 0.1759], ["C", 0.6667, 0.8333, 0.1759], ["C", 0.5, 1.0, 0.1759], ["C", 0.6667, 0.3333, 0.1759], ["C", 0.8333, 0.6667, 0.1759], ["C", 0.8333, 0.1667, 0.1759], ["Si", 1.0, 0.5, 0.2167], ["Si", 0.1667, 0.8333, 0.2167], ["Si", 0.0, 0.0, 0.2167], ["Si", 0.1667, 0.3333, 0.2167], ["Si", 0.3333, 0.6667, 0.2167], ["Si", 0.3333, 0.1667, 0.2167], ["Si", 0.5, 0.5, 0.2167], ["Si", 0.6667, 0.8333, 0.2167], ["Si", 0.5, 1.0, 0.2167], ["Si", 0.6667, 0.3333, 0.2167], ["Si", 0.8333, 0.6667, 0.2167], ["Si", 0.8333, 0.1667, 0.2167], ["C", 0.1667, 0.6667, 0.2302], ["C", 0.3333, 0.0, 0.2302], ["C", 0.1667, 0.1667, 0.2302], ["C", 0.3333, 0.5, 0.2302], ["C", 0.5, 0.8333, 0.2302], ["C", 0.5, 0.3333, 0.2302], ["C", 0.6667, 0.6667, 0.2302], ["C", 0.8333, 0.0, 0.2302], ["C", 0.6667, 0.1667, 0.2302], ["C", 0.8333, 0.5, 0.2302], ["C", 0.0, 0.8333, 0.2302], ["C", 0.0, 0.3333, 0.2302], ["H", 0.1667, 0.6667, 0.2532], ["H", 0.3333, 0.0, 0.2532], ["H", 0.1667, 0.1667, 0.2532], ["H", 0.3333, 0.5, 0.2532], ["H", 0.5, 0.8333, 0.2532], ["H", 0.5, 0.3333, 0.2532], ["H", 0.6667, 0.6667, 0.2532], ["H", 0.8333, 0.0, 0.2532], ["H", 0.6667, 0.1667, 0.2532], ["H", 0.8333, 0.5, 0.2532], ["H", 0.0, 0.8333, 0.2532], ["H", 0.0, 0.3333, 0.2532], ["N", 0.3023, 0.8609, 0.9192], ["O", 0.5535, 0.6732, 0.6933], ["O", 0.9885, 0.5704, 0.8461], ["N", 0.6899, 0.365, 0.7803], ["Si", 0.4812, 0.2664, 0.8343], ["N", 0.2508, 0.6792, 0.7991], ["Si", 0.8187, 0.3275, 0.6368], ["N", 0.9888, 0.4589, 0.9628], ["N", 0.7529, 0.2807, 0.8806], ["O", 0.8296, 0.7134, 0.6255], ["Si", 0.6374, 0.1378, 0.8573], ["O", 0.2871, 0.9789, 0.7657], ["N", 0.6005, 0.7819, 0.8695], ["N", 0.6587, 0.3175, 0.6267], ["Si", 0.2018, 0.5864, 0.7683], ["Si", 0.9173, 0.2931, 0.7693], ["Si", 0.4163, 0.4622, 0.7605], ["O", 0.5334, 0.4188, 0.819], ["Si", 0.5923, 0.696, 0.9445], ["N", 0.3079, 0.6329, 0.6259], ["O", 0.8092, 0.501, 0.7298], ["N", 0.6274, 0.3202, 0.9646], ["B", 0.7095, 0.2784, 0.8033], ["O", 0.9566, 0.2333, 0.8573], ["N", 0.5829, 0.5813, 0.7752], ["Si", 0.7, 0.3391, 0.7438], ["O", 0.4993, 0.7817, 0.7749], ["Si", 0.3493, 0.9044, 0.883], ["O", 0.1473, 0.1522, 0.9152], ["O", 0.4075, 0.8495, 0.6653], ["O", 0.8115, 0.6206, 0.9646], ["N", 0.5347, 0.5318, 0.9611], ["Si", 0.9311, 0.3132, 0.885], ["O", 0.7167, 0.0519, 0.8407], ["O", 0.1515, 0.642, 0.6707], ["O", 0.8978, 0.7313, 0.867], ["N", 0.4293, 0.4344, 0.7228], ["Si", 0.9439, 0.6919, 0.835], ["O", 0.2902, 0.5004, 0.7645], ["N", 0.124, 0.8409, 0.8281], ["N", 0.9747, 0.0157, 0.6256], ["Si", 0.419, 0.103, 0.7036], ["Si", 0.9425, 0.0202, 0.7806], ["N", 0.6099, 0.2173, 0.8268], ["N", 0.4818, 0.135, 0.6694], ["Si", 0.166, 0.1643, 0.9498], ["N", 0.1514, 0.3239, 0.6269], ["N", 0.1469, 0.3083, 0.9618], ["N", 0.0079, 0.0137, 0.9634], ["O", 0.4833, 0.011, 0.963], ["B", 0.4087, 0.7803, 0.7967], ["O", 0.0865, 0.4605, 0.8824], ["Si", 0.6362, 0.7583, 0.785], ["O", 0.3451, 0.937, 0.7139], ["N", 0.8457, 0.9779, 0.9114], ["O", 0.7924, 0.8784, 0.7699], ["N", 0.0185, 0.6491, 0.904], ["Si", 0.3911, 0.2662, 0.7316], ["Si", 0.6196, 0.311, 0.8952], ["N", 0.9591, 0.5012, 0.6273], ["O", 0.5232, 0.0101, 0.6223], ["N", 0.7808, 0.8837, 0.6675], ["N", 0.445, 0.8692, 0.8218], ["Si", 0.4503, 0.5006, 0.689], ["Si", 0.3, 0.4782, 0.6399], ["Si", 0.4145, 0.8406, 0.9413], ["Si", 0.6696, 0.4855, 0.9489], ["B", 0.7818, 0.016, 0.6798], ["N", 0.8406, 0.1437, 0.9635], ["N", 0.9491, 0.1533, 0.7586], ["B", 0.9633, 0.7405, 0.8927], ["O", 0.9436, 0.0747, 0.813], ["N", 0.3474, 0.2704, 0.7665], ["N", 0.8807, 0.3716, 0.6734], ["O", 0.2995, 0.4794, 0.6748], ["N", 0.3211, 0.1611, 0.9627], ["Si", 0.2631, 0.1026, 0.7846], ["O", 0.3389, 0.7122, 0.9653], ["O", 0.2889, 0.1438, 0.7081], ["N", 0.825, 0.642, 0.8092], ["O", 0.9534, 0.2694, 0.9167], ["N", 0.8381, 0.2572, 0.8023], ["Si", 0.228, 0.8538, 0.7398], ["Si", 0.877, 0.1628, 0.8276], ["Si", 0.7173, 0.7992, 0.6994], ["N", 0.5011, 0.4263, 0.658], ["O", 0.5094, 0.2963, 0.8692], ["O", 0.2788, 0.0042, 0.8738], ["Si", 0.2546, 0.78, 0.8288], ["O", 0.6816, 0.0582, 0.6698], ["Si", 0.0903, 0.6072, 0.8751], ["N", 0.5211, 0.994, 0.8745], ["O", 0.8011, 0.7361, 0.7172], ["N", 0.7874, 0.2382, 0.7412], ["O", 0.915, 0.6368, 0.6812], ["Si", 0.5269, 0.0116, 0.6567], ["N", 0.5425, 0.8099, 0.9284], ["O", 0.0353, 0.459, 0.7644], ["O", 0.6557, 0.8106, 0.8174], ["O", 0.0889, 0.0167, 0.7788], ["O", 0.7172, 0.8404, 0.967], ["O", 0.3595, 0.1837, 0.6243], ["N", 0.9464, 0.1653, 0.6758], ["Si", 0.0191, 0.0095, 0.8984], ["Si", 0.9829, 0.5568, 0.663], ["Si", 0.2691, 0.7409, 0.6466], ["N", 0.8507, 0.195, 0.6239], ["Si", 0.1202, 0.7928, 0.9279], ["O", 0.5056, 0.1783, 0.9166], ["Si", 0.1832, 0.0023, 0.8465], ["O", 0.0612, 0.03, 0.8637], ["N", 0.4627, 0.4853, 0.6307], ["O", 0.2406, 0.7097, 0.7442], ["Si", 0.5817, 0.8668, 0.8424], ["Si", 0.8536, 0.0022, 0.9485], ["O", 0.686, 0.6973, 0.9176], ["N", 0.2558, 0.741, 0.8648], ["Si", 0.4987, 0.2684, 0.6461], ["O", 0.057, 0.7808, 0.7296], ["B", 0.9242, 0.2772, 0.6794], ["Si", 0.8074, 0.0933, 0.7358], ["Si", 0.987, 0.3139, 0.9502], ["Si", 0.6733, 0.831, 0.9002], ["N", 0.5367, 0.2388, 0.7266], ["Si", 0.6723, 0.5105, 0.7969], ["N", 0.3053, 0.135, 0.8219], ["O", 0.1327, 0.805, 0.9632], ["Si", 0.9008, 0.6622, 0.7159], ["N", 0.0253, 0.865, 0.9117], ["N", 0.7462, 0.965, 0.7119], ["Si", 0.8094, 0.8553, 0.6335], ["O", 0.6787, 0.4553, 0.915], ["Si", 0.4789, 0.1697, 0.9502], ["Si", 0.993, 0.1753, 0.6388], ["O", 0.2028, 0.8204, 0.6258]]}, "definitions": "The barrier for holes is the channel's valence edge less the insulator's, and that for electrons is the insulator's conduction edge less the channel's. By our own rule, the glass's valence edge passes over one filled level for every 20 anions, which in oxides usually puts it 0.2 to 0.7 eV under the highest, and with nitrogen can put it further. Its conduction edge passes over up to as many empty levels that are spread over fewer than ten atoms.", "run_times": ["r²SCAN and HSE06 on the channel's crystal (8 atoms): 8 s on 16 vCPUs (Intel Xeon).", "melt, quench and vibrations of the glass with PET-MAD, 6 runs (128 atoms): 1,147 to 2,324 s each on 4 vCPUs (AMD EPYC, Intel Xeon).", "r²SCAN relaxation of the glass in the DFT code, 6 runs (128 atoms): 205 to 274 s each on 16 vCPUs (AMD EPYC, Intel Xeon).", "levels of the glass in the DFT code, once with HSE06 and twice with dielectric-dependent PBE0, 6 runs (128 atoms): 194 to 279 s each on 16 vCPUs (AMD EPYC, Intel Xeon).", "melt and quench of the insulator on the channel with PET-MAD, 10 runs (303 atoms): 920 to 2,549 s each on 16 vCPUs (AMD EPYC, Intel Xeon).", "r²SCAN relaxation of the stack in the DFT code, 10 runs (399 atoms): 136 to 517 s each on 16 vCPUs (AMD EPYC, Intel Xeon)."]}